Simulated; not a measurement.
{"step": "Ru(cyclo[CCHCHCHCHCH])* → Ru* + cyclo[CCHCHCHCHCH]*", "face": "RuAl(100)", "about": "Part of a network of reactions for the thermal atomic layer deposition of RuAl on itself. The slab was cut from the crystal at rev-vdW-DF2's lattice (a = 2.993 Å), and is 8.8 Å thick, with its lowest 57% of atoms held and Al outermost. In rev-vdW-DF2 it had the lowest surface energy of 8 endings of 5 low-index faces that aren't polar, each in its smallest cell, at chemical potentials midway between those of the film's equilibria with its two neighbouring solids. In rev-vdW-DF2's tests of this slab with Cl, CO and an adatom, a finer k-mesh than the energies' moved an energy of adsorption by up to 0.02 eV (0.9%), a wider cell (where the site was the same) by 0.02 eV (0.9%), and more held layers by 0.02 eV (1.2%), where the percentages are of those energies' mean size.", "method": "Plane-wave PAW DFT in our DFT code. rev-vdW-DF2 made the structures and vibrations, from starts that learned potentials proposed, and r²SCAN+rVV10, optB88-vdW and RPBE are single points on those structures. optB88-vdW is close kin to rev-vdW-DF2, so their agreement shows little, and RPBE has no dispersion, so it binds large fragments too weakly. A star marks what is adsorbed. Each fragment is alone in its cell on a clean face, where a film that grows is crowded and rough. Energies are electronic, with no zero-point energy unless they say so. The slab is Al48Ru36, with its lowest 48 atoms held, in a cell of 1.07 nm² by 27.5 Å, with a dipole correction. Its k-mesh is 2×2 shifted for structures and 3×3 for energies, which are extrapolated from a Gaussian smearing of 0.2 eV. Each energy had a search for lower electronic states. rev-vdW-DF2's also tested for a magnet, and the other methods have spin only where it found one. Wavenumbers are with the slab held still, so by the reduced mass the stretch of a bond to one of its atoms is too low, by up to about half where that atom is much the lighter. Reactants and products are each at their lowest found, and apart, from runs that aren't among those timed here. Atoms count as bonded within 1.22 times the sum of their covalent radii plus 0.1 Å, and hollows of different stacking aren't told apart.", "search": "The learned potential PET-MAD began 32 scans, and refined the lowest, which it also tried at 24 other places. Another learned potential climbed from 32 copies of the lowest tops. DFT tried 3 of the lowest paths, and a lower one may exist. Moves between sites and conformers are taken to be faster than the step. One calculator jumped between all these structures, which is the likely cause of any warning on its trajectory's energy.", "known_errors": ["Against 15 barriers of small molecules on Ru, Rh, Ir and NiAl, derived from measurements (three are those of functionals that match molecular beams, one of them RPBE), the mean absolute error was 0.41 eV (46% of the mean size) in rev-vdW-DF2, 0.50 (55%) in r²SCAN+rVV10, 0.35 (39%) in optB88-vdW and 0.16 (18%) in RPBE. On average rev-vdW-DF2 put the 7 from the gas 0.56 eV (77%) too low, the 5 splittings on the surface 0.29 eV (31%) too low and the 3 recombinations 0.28 eV (22%) too high. In rev-vdW-DF2, 29 differences between them of over 0.2 eV (0.87 on average) were 58% off, and 86% had the right sign. So rev-vdW-DF2 missed our pass mark (0.2 eV and 25%, with differences under 50% off and 85% right in sign). RPBE met it. Trends between faces are barely tested. No measured case had a halogen, a precursor or a large ligand, or was on Mo or a silicide.", "In all 26 whole reactions that were checked against tabulated enthalpies (of metal halides, carbonyls and RuO₄), all four methods put the way from the gaseous precursor to the film too far uphill, by a mean 1.6 to 1.9 eV a molecule (47% to 57% of the mean size). Their spread doesn't show this error, and how it's shared among the steps is unknown.", "A random 162 steps were searched again on PET-MAD alone, about three times as hard and from another seed. In rev-vdW-DF2 its top was over 0.1 eV lower (about 14% of a typical barrier) in 24, and that much higher in 11. Only 10 of the lower ones were converged saddles that lead to the products, and those were at most 0.5 eV lower.", "As a test of the program alone, VASP made r²SCAN+rVV10 single points on the same structures for 1099 steps of smaller fragments without spin. Its barriers differed from our DFT code's by a mean 0.004 eV (0.6% of their mean size), and by at most 0.03."], "outcome": "On the lowest proposed path DFT couldn't converge this step's saddle, so the barrier is only an estimate, which may be too high or too low. The top is no stationary point: DFT relaxed it with its reacting coordinates held where PET-MAD's path was highest, and with springs on any other bond within the adsorbate that was about to part. ", "reaction_energy_eV": {"rev-vdW-DF2": 0.84, "r²SCAN+rVV10": 1.09, "optB88-vdW": 0.59, "RPBE": 0.3, "range": "0.79 eV, 112% of their mean size (0.50 eV without RPBE)", "signs": "agree"}, "in_rev-vdW-DF2": {"apart": {"Ru(cyclo[CCHCHCHCHCH])*": "Ru to 4 Al and 1 Ru; C to 1 Al", "Ru*": "Ru to 4 Al and 1 Ru", "cyclo[CCHCHCHCHCH]*": "C to 1 Al"}, "at_the_top": {"bonds_to_the_slab_Å": {"Ru1–Al(s)": [2.44, 2.45, 2.49, 2.52], "Ru1–Ru(s)": [2.99], "C2–Al(s)": [2.04]}, "own_bonds_Å": {"C2–C3": 1.41, "C3–C5": 1.4, "C5–C7": 1.4, "C7–C9": 1.4, "C2–C11": 1.41, "C9–C11": 1.4}, "bader_charge_e": -2.71, "bader_charges_e": {"Ru1": -1.87, "C2": -0.61, "C3": -0.06, "C5": -0.07, "C7": -0.02, "C9": -0.03, "C11": -0.04}, "work_function_eV": {"clean": 3.36, "with_it": 3.69}, "d_band_centre_of_the_bonded_atoms_when_clean_eV": -1.24, "largest_move_of_a_slab_atom_Å": 0.29, "wavenumbers_cm-1": "44i 50 80 120 124 131 178 189 209 375 445 614 630 681 711 813 871 926 958 985 1003 1043 1053 1141 1164 1268 1312 1399 1448 1539 1547 2967 2993 3044 3071 3092"}}, "notes": ["Another path has a saddle in rev-vdW-DF2, at +0.65 eV from this top."], "run_times": ["a search for a fragment's poses with the learned potential PET-MAD (96 atoms): 1,000 s on 16 vCPUs (AMD EPYC).", "a search for a step's saddles with the learned potential PET-MAD (96 atoms): 1,755 s on 16 vCPUs (AMD EPYC).", "rev-vdW-DF2 search for a saddle and its ends in our DFT code, with the learned potential PET-MAD choosing the steps, 2 runs (96 atoms): 411 to 2,383 s each on 16 vCPUs (AMD EPYC).", "rev-vdW-DF2 relaxation of a slab in our DFT code (84 atoms): 28 s on 16 vCPUs (AMD EPYC).", "rev-vdW-DF2 single point on a slab in our DFT code, with a search for lower electronic states, 3 runs (84 to 96 atoms): 16 to 350 s each on 16 vCPUs (AMD EPYC, Intel Xeon).", "r²SCAN+rVV10 single point on a slab in our DFT code, with a search for lower electronic states, 2 runs (84 to 96 atoms): 105 to 223 s each on 16 vCPUs (AMD EPYC).", "optB88-vdW single point on a slab in our DFT code, with a search for lower electronic states, 2 runs (84 to 96 atoms): 30 to 75 s each on 16 vCPUs (AMD EPYC).", "RPBE single point on a slab in our DFT code, with a search for lower electronic states, 2 runs (84 to 96 atoms): 25 to 43 s each on 16 vCPUs (AMD EPYC).", "searches for saddles and their ends with a learned potential, and not DFT (96 atoms): 17 s on one shared H100.", "rev-vdW-DF2 force constants of an adsorbate by finite differences in our DFT code, 2 runs (96 atoms): 550 to 621 s each on 16 vCPUs (AMD EPYC)."]}